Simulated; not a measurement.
{"series": "Ni adatoms at steps of Au", "what_changes": "the step", "about": "These values are gathered from the members' own records, and the series may have further members that aren't given here. A pair of members is compared in the methods that have both. The methods disagree on it if two put it in opposite orders, each by more than any stated margin, and it's otherwise too close to tell if one is within that margin. Signs are counted likewise. A percentage is null where the mean size is within the margin. Agreement between methods doesn't show that they're right.", "quantities": [{"quantity": "barrier for hopping along the step's foot, in eV", "methods_and_checks": ["Plane-wave PAW in the DFT code. Sites and paths were searched on a learned potential that was corrected to each member's first method, and were converged in every semilocal one, while any hybrid's values are single points. The steps lie only four to six rows apart, and wider terraces weren't tried. That, the slab's thinness and its k-mesh can each move a small value by a large part of itself. A barrier for hopping is the highest saddle on the lowest route that was found from the adatom's lowest site to a copy of it, less that site's energy. Against 5 measured barriers along steps, r²SCAN+rVV10's median error is 35% (0.27 eV), and against 10 measured Ehrlich–Schwoebel barriers it is 0.15 eV (120% of their mean size), with 0.68 eV the worst. PBEsol's are 39% and 136%, and RPBE's 30% and 98%. Always guessing the median measured value would err by 18% and 0.05 eV (44%), so both miss our marks. It was noticed afterwards that one measured descent probably counts from a trap at the step's brink. Counted so, r²SCAN+rVV10's median error falls to 0.10 eV (85%), which still misses. Real steps have kinks, at which descent can be easier."], "members": [{"member": "a B step (with a triangular microfacet) of Au(111)", "note": "Its own record lists a doubt, and the adatom is only metastable on the surface.", "r²SCAN+rVV10": 0.302, "PBEsol": 0.392, "RPBE": 0.293}, {"member": "a close-packed step of Au(100)", "r²SCAN+rVV10": 0.604, "PBEsol": 0.712, "RPBE": 0.565}, {"member": "an A step (with a square microfacet) of Au(111)", "r²SCAN+rVV10": 0.619, "PBEsol": 0.764, "RPBE": 0.62}], "agreement": {"margin": 0.02, "all methods": {"on_each_member's_sign": {"agree": 3, "disagree": 0}, "on_each_pair's_order": {"agree": 2, "disagree": 0, "too_close_to_tell": 1}}, "PBEsol against r²SCAN+rVV10": {"on_each_member's_sign": {"agree": 3, "disagree": 0}, "on_each_pair's_order": {"agree": 2, "disagree": 0, "too_close_to_tell": 1}, "mean_difference": 0.114, "mean_absolute_difference_as_percent_of_the_mean_size": 22.5, "mean_absolute_difference_in_changes_between_members_as_percent_of_their_mean_size": 17.4}, "RPBE against r²SCAN+rVV10": {"on_each_member's_sign": {"agree": 3, "disagree": 0}, "on_each_pair's_order": {"agree": 2, "disagree": 0, "too_close_to_tell": 1}, "mean_difference": -0.0157, "mean_absolute_difference_as_percent_of_the_mean_size": 3.2, "mean_absolute_difference_in_changes_between_members_as_percent_of_their_mean_size": 12.6}}}, {"quantity": "Ehrlich–Schwoebel barrier, by a hop, in eV", "methods_and_checks": ["Plane-wave PAW in the DFT code. Sites and paths were searched on a learned potential that was corrected to each member's first method, and were converged in every semilocal one, while any hybrid's values are single points. The steps lie only four to six rows apart, and wider terraces weren't tried. That, the slab's thinness and its k-mesh can each move a small value by a large part of itself. An Ehrlich–Schwoebel barrier is the descent's saddle less that of the terrace's hop. Against 5 measured barriers along steps, r²SCAN+rVV10's median error is 35% (0.27 eV), and against 10 measured Ehrlich–Schwoebel barriers it is 0.15 eV (120% of their mean size), with 0.68 eV the worst. PBEsol's are 39% and 136%, and RPBE's 30% and 98%. Always guessing the median measured value would err by 18% and 0.05 eV (44%), so both miss our marks. It was noticed afterwards that one measured descent probably counts from a trap at the step's brink. Counted so, r²SCAN+rVV10's median error falls to 0.10 eV (85%), which still misses. Real steps have kinks, at which descent can be easier."], "members": [{"member": "a B step (with a triangular microfacet) of Au(111)", "note": "Its own record lists a doubt, and the adatom is only metastable on the surface.", "r²SCAN+rVV10": 0.263, "PBEsol": 0.383, "RPBE": 0.288}, {"member": "a close-packed step of Au(100)", "r²SCAN+rVV10": 0.176, "PBEsol": 0.193, "RPBE": 0.094}, {"member": "an A step (with a square microfacet) of Au(111)", "r²SCAN+rVV10": 0.194, "PBEsol": 0.373, "RPBE": 0.239}], "agreement": {"margin": 0.02, "all methods": {"on_each_member's_sign": {"agree": 3, "disagree": 0}, "on_each_pair's_order": {"agree": 1, "disagree": 0, "too_close_to_tell": 2}}, "PBEsol against r²SCAN+rVV10": {"on_each_member's_sign": {"agree": 3, "disagree": 0}, "on_each_pair's_order": {"agree": 1, "disagree": 0, "too_close_to_tell": 2}, "mean_difference": 0.105, "mean_absolute_difference_as_percent_of_the_mean_size": 49.9, "mean_absolute_difference_in_changes_between_members_as_percent_of_their_mean_size": 186.2}, "RPBE against r²SCAN+rVV10": {"on_each_member's_sign": {"agree": 3, "disagree": 0}, "on_each_pair's_order": {"agree": 2, "disagree": 0, "too_close_to_tell": 1}, "mean_difference": -0.004, "mean_absolute_difference_as_percent_of_the_mean_size": 24.0, "mean_absolute_difference_in_changes_between_members_as_percent_of_their_mean_size": 146.0}}}, {"quantity": "Ehrlich–Schwoebel barrier, by exchange, in eV", "methods_and_checks": ["Plane-wave PAW in the DFT code. Sites and paths were searched on a learned potential that was corrected to each member's first method, and were converged in every semilocal one, while any hybrid's values are single points. The steps lie only four to six rows apart, and wider terraces weren't tried. That, the slab's thinness and its k-mesh can each move a small value by a large part of itself. An Ehrlich–Schwoebel barrier is the descent's saddle less that of the terrace's hop. Against 5 measured barriers along steps, r²SCAN+rVV10's median error is 35% (0.27 eV), and against 10 measured Ehrlich–Schwoebel barriers it is 0.15 eV (120% of their mean size), with 0.68 eV the worst. PBEsol's are 39% and 136%, and RPBE's 30% and 98%. Always guessing the median measured value would err by 18% and 0.05 eV (44%), so both miss our marks. It was noticed afterwards that one measured descent probably counts from a trap at the step's brink. Counted so, r²SCAN+rVV10's median error falls to 0.10 eV (85%), which still misses. Real steps have kinks, at which descent can be easier."], "members": [{"member": "a B step (with a triangular microfacet) of Au(111)", "note": "Its own record lists a doubt, and the adatom is only metastable on the surface.", "r²SCAN+rVV10": -0.068, "PBEsol": -0.024, "RPBE": -0.077}, {"member": "a close-packed step of Au(100)", "r²SCAN+rVV10": -0.595, "PBEsol": -0.815, "RPBE": -0.806}, {"member": "an A step (with a square microfacet) of Au(111)", "r²SCAN+rVV10": -0.138, "PBEsol": -0.11, "RPBE": -0.169}], "agreement": {"margin": 0.02, "all methods": {"on_each_member's_sign": {"agree": 3, "disagree": 0}, "on_each_pair's_order": {"agree": 3, "disagree": 0}}, "PBEsol against r²SCAN+rVV10": {"on_each_member's_sign": {"agree": 3, "disagree": 0}, "on_each_pair's_order": {"agree": 3, "disagree": 0}, "mean_difference": -0.0493, "mean_absolute_difference_as_percent_of_the_mean_size": 36.5, "mean_absolute_difference_in_changes_between_members_as_percent_of_their_mean_size": 50.1}, "RPBE against r²SCAN+rVV10": {"on_each_member's_sign": {"agree": 3, "disagree": 0}, "on_each_pair's_order": {"agree": 3, "disagree": 0}, "mean_difference": -0.0837, "mean_absolute_difference_as_percent_of_the_mean_size": 31.3, "mean_absolute_difference_in_changes_between_members_as_percent_of_their_mean_size": 38.3}}}, {"quantity": "energy at the step's foot, from the terrace, in eV", "methods_and_checks": ["Plane-wave PAW in the DFT code. Sites and paths were searched on a learned potential that was corrected to each member's first method, and were converged in every semilocal one, while any hybrid's values are single points. The steps lie only four to six rows apart, and wider terraces weren't tried. That, the slab's thinness and its k-mesh can each move a small value by a large part of itself. It is negative where the step's foot binds the adatom more strongly than the terrace does. It wasn't checked against measurements."], "members": [{"member": "a B step (with a triangular microfacet) of Au(111)", "note": "Its own record lists a doubt, and the adatom is only metastable on the surface.", "r²SCAN+rVV10": -0.711, "PBEsol": -0.812, "RPBE": -0.557}, {"member": "a close-packed step of Au(100)", "r²SCAN+rVV10": -0.193, "PBEsol": -0.208, "RPBE": -0.13}, {"member": "an A step (with a square microfacet) of Au(111)", "r²SCAN+rVV10": -0.868, "PBEsol": -0.96, "RPBE": -0.706}], "agreement": {"margin": 0.02, "all methods": {"on_each_member's_sign": {"agree": 3, "disagree": 0}, "on_each_pair's_order": {"agree": 3, "disagree": 0}}, "PBEsol against r²SCAN+rVV10": {"on_each_member's_sign": {"agree": 3, "disagree": 0}, "on_each_pair's_order": {"agree": 3, "disagree": 0}, "mean_difference": -0.0693, "mean_absolute_difference_as_percent_of_the_mean_size": 11.7, "mean_absolute_difference_in_changes_between_members_as_percent_of_their_mean_size": 12.7}, "RPBE against r²SCAN+rVV10": {"on_each_member's_sign": {"agree": 3, "disagree": 0}, "on_each_pair's_order": {"agree": 3, "disagree": 0}, "mean_difference": 0.126, "mean_absolute_difference_as_percent_of_the_mean_size": 21.4, "mean_absolute_difference_in_changes_between_members_as_percent_of_their_mean_size": 14.7}}}, {"quantity": "adsorption energy at the step's foot, in eV", "methods_and_checks": ["Plane-wave PAW in the DFT code. Sites and paths were searched on a learned potential that was corrected to each member's first method, and were converged in every semilocal one, while any hybrid's values are single points. The steps lie only four to six rows apart, and wider terraces weren't tried. That, the slab's thinness and its k-mesh can each move a small value by a large part of itself. An adsorption energy is from the clean slab and the free atom, and is negative where the atom binds. Against 26 measured adsorption energies of metal atoms, nearly all on metals, r²SCAN+rVV10's median error is 26% (0.53 eV; always guessing the measured median gives 15%), and it binds too strongly in 21. That misses our mark of 10%."], "members": [{"member": "a B step (with a triangular microfacet) of Au(111)", "note": "Its own record lists a doubt, and the adatom is only metastable on the surface.", "r²SCAN+rVV10": -3.755, "PBEsol": -4.27, "RPBE": -3.012}, {"member": "a close-packed step of Au(100)", "r²SCAN+rVV10": -3.849, "PBEsol": -4.375, "RPBE": -3.109}, {"member": "an A step (with a square microfacet) of Au(111)", "r²SCAN+rVV10": -3.859, "PBEsol": -4.407, "RPBE": -3.149}], "agreement": {"margin": 0.02, "all methods": {"on_each_member's_sign": {"agree": 3, "disagree": 0}, "on_each_pair's_order": {"agree": 2, "disagree": 0, "too_close_to_tell": 1}}, "PBEsol against r²SCAN+rVV10": {"on_each_member's_sign": {"agree": 3, "disagree": 0}, "on_each_pair's_order": {"agree": 2, "disagree": 0, "too_close_to_tell": 1}, "mean_difference": -0.53, "mean_absolute_difference_as_percent_of_the_mean_size": 13.9, "mean_absolute_difference_in_changes_between_members_as_percent_of_their_mean_size": 31.7}, "RPBE against r²SCAN+rVV10": {"on_each_member's_sign": {"agree": 3, "disagree": 0}, "on_each_pair's_order": {"agree": 2, "disagree": 0, "too_close_to_tell": 1}, "mean_difference": 0.731, "mean_absolute_difference_as_percent_of_the_mean_size": 19.1, "mean_absolute_difference_in_changes_between_members_as_percent_of_their_mean_size": 31.7}}}]}